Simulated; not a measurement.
{"formula": "Y6AgAl3", "space_group": "P2_1/m", "property": "plasma frequency and Fermi velocity", "method": {"name": "r²SCAN", "program": "The DFT code and BoltzTraP2 26.3.1", "known_error": "In our tests on 28 metals, its plasma frequencies missed the measured ones by 13% in the median and were mostly too high, most of all in the magnets Fe and FeSn, at 1.7 and 2.6 times the measured."}, "notes": ["BoltzTraP2 interpolated the bands from 846 irreducible k-points. The sums over the Fermi surface are at 300 K, without spin–orbit coupling. The plasma frequency is Drude's, unscreened. All electrons are taken to have one mean free path λ, which isn't calculated. Correlations that make electrons heavier are left out.", "These are the figures of the magnetic order that is given, and can change much with that order."], "caution": "The crystal's structure or ground state is in some doubt; see the notes after the results.", "structure": {"cell": {"a": 9.127, "b": 5.157, "c": 11.462, "beta": 109.37}, "sites": [["Y", "2e", 0.0354, 0.25, 0.4134], ["Y", "2e", 0.2509, 0.25, 0.999], ["Y", "2e", 0.3681, 0.25, 0.3438], ["Y", "2e", 0.389, 0.25, 0.63], ["Y", "2e", 0.6635, 0.25, 0.1915], ["Y", "2e", 0.8421, 0.25, 0.8323], ["Ag", "2e", 0.547, 0.25, 0.9001], ["Al", "2e", 0.1108, 0.25, 0.7161], ["Al", "2e", 0.7294, 0.25, 0.5307], ["Al", "2e", 0.9729, 0.25, 0.1248]], "relaxed_in": "r²SCAN", "starting_structure": "a calculated one from the Alexandria database"}, "values": {"plasma_frequency_eV": 1.59, "rms_fermi_velocity_1e5_m_per_s": 1.74, "resistivity_times_mean_free_path_1e-16_ohm_m2": 36.9, "lowest_plasma_frequency_eV": 1.3, "highest_plasma_frequency_eV": 1.74, "resistivity_times_mean_free_path_along_best_axis_1e-16_ohm_m2": 31.4, "resistivity_times_mean_free_path_along_worst_axis_1e-16_ohm_m2": 50.9, "spin_polarisation_of_current_percent": -8}, "ground_state": {"method": "r²SCAN", "program": "dft", "energy_above_hull_meV_per_atom": 64, "magnetic_order": "ferromagnetic", "kind_of_order_is_decided_in_this_method": false}, "notes_on_the_results": {"notes": ["The plasma frequency is 1.74 eV at 7° from a, 1.70 along b and 1.30 at 7° from the normal to the ab plane, with a root mean square of 1.59.", "The resistivity times λ is 31.4 × 10⁻¹⁶ Ω m² at 8° from a, 33.6 along b and 50.9 at 8° from the normal to the ab plane, with a harmonic mean of 36.9.", "The mean plasma frequency is 1.08 eV for the majority spin and 1.17 eV for the minority spin, which add in squares. In these sums the two spins have 0.46 and 0.36 states per eV and atom, with root-mean-square velocities of 1.58 and 1.92 × 10⁵ m/s. With one relaxation time, the current's spin polarisation is 8%, in favour of the minority spin.", "The remaining notes are on the crystal's structure and ground state.", "The magnetic order is undecided, since the lowest states are too close to rank with confidence. DFT often gives a metal weak moments that the real one lacks, so this one's may not be real."]}, "run_times": {"this_property": ["r²SCAN single point with band energies, 8 runs (20 atoms, 168 k-points, spin-polarised): from 54 s (bands at 49 k-points) to 3.9 min (bands at 320 k-points) on 16 vCPUs, summing to 17 min.", "BoltzTraP2, band interpolation and Boltzmann transport, 4 runs (20 atoms): from 6 s (24 bands, 49 irreducible k-points) to 11 s (25 bands, 846 irreducible k-points) on 4 vCPUs (AMD EPYC), summing to 30 s.", "Together these used 4.5 vCPU-hours."]}}